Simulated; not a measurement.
{"formula": "Ni8GeSi7", "space_group": "P-1", "property": "vacancy", "of": {"defect": "Si vacancy", "site": ["Si", "2i", 0.447, 0.8625, 0.6262], "charge": 0}, "method": {"name": "r²SCAN supercell, relaxed in a fixed cell", "program": "dft", "known_error": "In 25 pure metals the vacancy's energy was 0.3 eV from the measured one on average and up to 1.1 eV off; no alloy or metallic compound was checked, and of magnetic compounds only two oxides, whose O vacancies were 0.3 and 0.9 eV too high."}, "notes": ["It is in a supercell of 64 atoms that repeats every 8.7 Å.", "In the compound the chemical potential of Si is at most its element's, and wherever it is lower, the vacancy costs less by as much.", "An element's sites are numbered in the order in which the structure lists them."], "values": {"formation_energy_with_its_atom_put_in_its_element_eV": 1.65, "the_same_with_no_atom_moved_eV": 1.99, "element_as": "Si (space group Fd-3m)", "change_of_net_moment_muB": 0.0}, "structure": {"cell": {"a": 7.595, "b": 7.601, "c": 8.454, "alpha": 114.23, "beta": 114.23, "gamma": 94.96}, "sites": [["Ni", "2i", 0.0291, 0.3311, 0.3689], ["Ni", "2i", 0.0925, 0.2785, 0.8823], ["Ni", "2i", 0.164, 0.9787, 0.6308], ["Ni", "2i", 0.2211, 0.9097, 0.1235], ["Ni", "2i", 0.2841, 0.593, 0.8788], ["Ni", "2i", 0.343, 0.5288, 0.375], ["Ni", "2i", 0.4124, 0.2215, 0.1267], ["Ni", "2i", 0.4712, 0.161, 0.625], ["Ge", "2i", 0.0529, 0.6401, 0.3746], ["Si", "2i", 0.1126, 0.1919, 0.1249], ["Si", "2i", 0.1389, 0.0536, 0.3737], ["Si", "2i", 0.1954, 0.611, 0.1238], ["Si", "2i", 0.3077, 0.8912, 0.8758], ["Si", "2i", 0.3594, 0.4432, 0.6238], ["Si", "2i", 0.3886, 0.3074, 0.8754], ["Si", "2i", 0.447, 0.8625, 0.6262]], "relaxed_in": "r²SCAN", "starting_structure": "an ordered model of a disordered alloy, made by putting other elements into a structure from the Materials Project or the Crystallography Open Database and relaxing it with the learned potential PET-OMat"}, "ground_state": {"method": "r²SCAN", "program": "dft", "energy_above_hull_meV_per_atom": 12, "magnetic_order": "none"}, "notes_on_the_results": {"notes": ["Of the sites that DFT relaxed, the cheapest is Si7.", "Relaxing moves the nearest atoms: 6 Ni by 0.06 Å outwards on average; 1 Si by 0.10 Å inwards; 1 Ge by 0.16 Å inwards.", "A learned potential (PET-OMat) gave DFT its first guesses, and found no other low minimum by pushing the atoms around this vacancy. Also relaxed: Si3, 0.03 eV higher (its largest move is Ge's 0.17 Å); Si2, 0.10 eV higher (its largest move is Si's 0.11 Å); Si5, 0.12 eV higher (its largest move is Si's 0.12 Å); Si4, 0.14 eV higher; Si1, 0.15 eV higher; Si6, 0.17 eV higher. Part of that comparison is only on the relaxation's coarser k-points."]}, "run_times": {"this_property": ["The learned potential PET-OMat, relaxations of a supercell with a vacancy (63 atoms, 7 defect positions): 43 s on 16 vCPUs (Intel Xeon).", "r²SCAN relaxation in a fixed cell, 8 runs (3×3×3 k-mesh): from 74 s to 2.1 min (both of those: 63 atoms, 4 steps) on 16 vCPUs (AMD EPYC), summing to 12 min.", "r²SCAN single point, 28 runs: from 19 s (32 atoms, 54 k-points) to 8.2 min (63 atoms, 200 k-points) on 16 vCPUs (AMD EPYC), summing to 72 min.", "Together these used 23 vCPU-hours.", "Its runs, timed or not, include those on the perfect crystal, but not any shared ones behind its element's energy."]}}